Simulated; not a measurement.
{"formula": "Sr2HoMoO6", "space_group": "P2_1/c", "property": "lattice thermal conductivity", "of": {"temperature_K": 600}, "method": {"name": "the phonons' Boltzmann equation with three-phonon, four-phonon and isotope scattering but none by spins, and wave-like tunnelling between branches, on forces from r²SCAN+U", "program": "Our DFT code, phono3py 4.13 and FourPhonon 1.3, with our own scripts for the force constants", "known_error": "Our test against measurement left out runs that failed such a check."}, "notes": ["The crystal is taken as perfectly ordered, and any mixing of its elements on one kind of site, as in a solid solution, would usually lower the conductivity, and greatly if their masses differ widely.", "The forces are those of the ferromagnetic state that was calculated, at 0 K. Heat that the spins carry is left out, and so is their scattering of phonons. That scattering would lower the lattice's part, above all where the spins are disordered. In our test at 300 K, MnF₂, MnO and MnTe, and NiO and Fe₂O₃ with a U, came out at 0.7 to 1.4 times their measured conductivities, but Cr₂O₃ at 3.4 times.", "An element's sites are numbered in the order in which the structure lists them.", "Wavevectors q are in the reciprocal axes of the conventional cell.", "Our tests of these vibrations against measurement had no crystal with a partly filled 4f shell in the core.", "The remaining notes are on the crystal's structure and ground state.", "Ho is calculated as trivalent, with its 4f electrons held in the core, so their moment and levels are left out. Its PAW file is pslibrary's, regenerated with an added f projector that was set by agreement with VASP.", "The gap in r²SCAN+U may be too narrow, but a U on Mo or W can also open a gap in a crystal that is really a metal.", "r²SCAN+U can choose the wrong magnetic order, or give one to a crystal that really has none.", "A U can give moments to a compound with one d electron that really has none, as it does the metal SrVO₃, and VO₂, whose ions really pair."], "caution": "Some of these results are doubtful; see the notes after them.", "structure": {"cell": {"a": 5.764, "b": 5.803, "c": 10.098, "beta": 125.07}, "sites": [["Sr", "4e", 0.2524, 0.0351, 0.7476], ["Ho", "2a", 0, 0, 0], ["Mo", "2d", 0.5, 0, 0.5], ["O", "4e", 0.1906, 0.0194, 0.262], ["O", "4e", 0.2578, 0.6962, 0.0379], ["O", "4e", 0.3502, 0.2297, 0.0373]], "relaxed_in": "r²SCAN+U (U = 2.7 eV on Mo)", "starting_structure": "a calculated one from the Open Quantum Materials Database"}, "values": {"conductivity_W_per_m_K": null}, "ground_state": {"method": "r²SCAN+U", "program": "our DFT code", "energy_above_hull_meV_per_atom": 0, "magnetic_order_without_4f_moments": "ferromagnetic"}, "notes_on_the_results": {"notes": ["Those differ slightly, which adds to the error of any difference between the runs, and can by itself fail a check.", "The conductivity isn't settled, since the fitted force constants miss the cubic forces by 30.6%, where the limit is 25%. That is a failure of the fit, which in a magnet or a metal can come of the electrons changing their state as the atoms move.", "The solution itself came to 1.83 W/(m K), as a mean over directions. That and the figures below may be far off, and count as no values. The force constants were fitted to the forces in 66 randomly displaced supercells, with Born charges found by perturbation theory in our DFT code with PBEsol+U, on the crystal as relaxed in that, with a U of 4.38 eV on Mo.", "By direction, the solution came to 1.78 W/(m K) along a, 1.74 along b and 1.87 along c, and its principal values are 1.74, 1.78 and 1.98. The lowest lies along b.", "The heat capacity is 2.84 MJ/(m³ K). In displacements as large as classical thermal motion's, the cubic forces are 24% of the harmonic ones. The strongest bonds set that figure, which says little of a loosely held atom. Over all the modes, most of which carry little heat, the phonons' widths are on average 7.6% of their frequencies. Four-phonon collisions make 14% of the scattering of those that carry the heat.", "Half of the heat is carried by phonons below 59 cm⁻¹, and nine tenths below 191, in a spectrum that reaches 788. Half is carried by free paths of over 8.6 nm, in modes that hold 0.57% of the heat capacity. Half is carried by phonons that are faster than 2.7 km/s, and half by those that live longer than 3.2 ps. These medians follow whichever modes still carry the heat, so more scattering can raise them.", "By frequency, in steps of 50 cm⁻¹ from zero, the shares of the heat are 40, 31, 14, 6, 2, 1 and 1%, with 5% above 350. By branch, counted from the lowest at each wavevector, the first 6 carry 21, 18, 24, 2, 2 and 1%, and the other 54 together 31%.", "These are the 8 modes with the largest shares of the heat on this mesh of 405 wavevectors, each with its number of equivalent wavevectors, its frequency, speed and lifetime, and their joint share: branch 3 at q = (1/9, 0, −1/45), ×2, 43 cm⁻¹, 5.7 km/s, 11 ps, 4.1%; branch 3 at q = (1/9, 0, −2/9), ×2, 47 cm⁻¹, 5.8 km/s, 8.8 ps, 3.6%; branch 3 at q = (0, 1/9, 0), ×2, 36 cm⁻¹, 5.5 km/s, 10 ps, 3.2%; branch 3 at q = (0, 1/9, 1/5), ×4, 61 cm⁻¹, 5.7 km/s, 4.8 ps, 3.1%; branch 3 at q = (0, 0, 1/5), ×2, 51 cm⁻¹, 6.0 km/s, 7.0 ps, 3.1%; branch 3 at q = (1/9, 1/9, −2/9), ×4, 61 cm⁻¹, 5.6 km/s, 4.1 ps, 2.5%; branch 3 at q = (1/9, 1/9, −1/45), ×4, 59 cm⁻¹, 5.7 km/s, 3.6 ps, 2.3%; branch 2 at q = (1/9, 1/9, −1/45), ×4, 31 cm⁻¹, 3.0 km/s, 10 ps, 1.8%. The modes nearest Γ also stand for the longer waves that the mesh misses, so their shares, and those of the lowest frequencies, depend on the mesh.", "It would be 10% higher without four-phonon scattering, the same with one isotope of each element, and the same by relaxation times, which treat every collision as resisting the flow. Tunnelling between modes gives 37% of it, or 0.68 W/(m K), which is left out of the shares of the heat above. Our own correction for the longest sound waves, which phono3py's mesh samples poorly, gives 10% of the conductivity. In grains of 100 nm, whose walls scatter every phonon, it is 1.65 W/(m K), or 90% as much. That includes 0.68 W/(m K) of tunnelling, which was calculated again with the walls' scattering added to the modes' widths. Of the heat in those grains, tunnelling aside, half is carried below 61 cm⁻¹ and nine tenths below 215, and the lowest three branches carry 57%. With tunnelling, the conductivity within such a grain is 1.61 W/(m K) along a, 1.59 along b and 1.67 along c. Tunnelling isn't calculated again for the mean values without four-phonon scattering and with one isotope of each element, but is held at 0.68 W/(m K).", "By the fitted force constants, the lowest optical mode at Γ is 81 cm⁻¹, with 49% of its kinetic energy on Ho, 36% on Sr and 12% on O; and the lowest mode of the waves that double the cell, at q = (1/2, 1/2, 1/2), is 57 cm⁻¹, with 55% of its kinetic energy on Sr, 22% on Ho and 14% on O (11% on O1). A mode can be low because its atoms are heavy, so these shares needn't show which atom is held most loosely.", "At 600 K its phonons are strongly damped. Heat then also shifts their frequencies, which is left out, and can change the value by a third or more. The 4f levels of Ho, which scatter phonons and hold heat in a real crystal, are left out.", "A separate calculation of its harmonic spectrum, by frozen waves, found no imaginary mode at its own wavevectors."]}, "run_times": {"this_property": ["Drawing of randomly displaced supercells: 2 s on 4 vCPUs (AMD EPYC).", "Our DFT code, r²SCAN+U single point, 66 runs (spin-polarised): from 30 s (60 atoms, 6 k-points) to 8.2 min (100 atoms, 12 k-points) on 16 vCPUs, summing to 1.8 h.", "Our DFT code, r²SCAN+U single point, 3 runs (100 atoms, spin-polarised): from 18 min to 41 min (both of those: 6 k-points) on 32 vCPUs (Intel Xeon), summing to 97 min.", "Our DFT code, r²SCAN+U single point, 5 runs (6 k-points, spin-polarised): from 3.5 min (80 atoms) to 14 min (100 atoms) on 16 vCPUs (AMD EPYC), summing to 32 min.", "Our DFT code, r²SCAN+U single point, with its SCF unconverged, 2 runs (100 atoms, spin-polarised): 12 min (6 k-points) and 17 min (2×2×2 k-mesh) on 16 vCPUs (AMD EPYC).", "Our DFT code, PBEsol+U single point, 4 runs (20 atoms, spin-polarised): from 11 s (24 k-points, light settings) to 26 s (36 k-points) on 4 vCPUs (AMD EPYC), summing to 75 s.", "Our DFT code, PBEsol+U single point (20 atoms, 150 k-points, spin-polarised): 25 s on 16 vCPUs (AMD EPYC).", "Our DFT code, PBEsol+U search for the lowest filling of the orbitals, 2 runs (20 atoms, 8 k-points, spin-polarised, light settings): 10 s to 2.1 min each on 4 vCPUs (AMD EPYC).", "Our DFT code, PBEsol+U relaxation (20 atoms, 36 k-points, spin-polarised, 8 steps): 66 s on 16 vCPUs (AMD EPYC).", "Our DFT code, PBEsol+U single point with band energies, 3 runs (20 atoms, 150 k-points, spin-polarised): from 24 s (bands at 20 k-points) to 38 s (bands at 98 k-points) on 16 vCPUs (AMD EPYC), summing to 92 s.", "Our DFT code, PBEsol+U DFPT permittivity and Born charges with their ground state (20 atoms, 90 k-points, 360-point k-mesh for the field's response in a reduced basis, spin-polarised): 6.0 min on 16 vCPUs (AMD EPYC).", "phono3py and FourPhonon, phonon Boltzmann transport with three-phonon scattering and randomly sampled four-phonon processes, after a fit of force constants to given forces (20 atoms, 405 three-phonon q-points): 5.3 min on 16 vCPUs (AMD EPYC).", "Together these used 100 vCPU-hours."]}}